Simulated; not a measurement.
{"material": "amorphous SiO₂/largely crystalline HfO₂ with an oxide layer of 75% Lu and 25% Dy", "family": "dipole layers between amorphous silica and largely crystalline hafnia", "design": {"dopant": "Dy", "codopant": "Lu", "share": 75}, "added_cations_1e14_per_cm2": {"Dy": 1.81, "Lu": 5.44}, "method": "Learned potentials made this structure. NEP89 quenched the two films, and PET-MAD relaxed them, and then, with every mass set to 25 u, melted the middle of the stack at 5000 K, held it at 3200 K for 4.5 ps, cooled it to 1400 K in 9 ps and then to 100 K, and relaxed it. r²SCAN in our DFT code at 500 eV (PAW, Γ point, dipole correction) then relaxed it for up to 12 steps, towards 0.12 eV/Å. Atoms tagged 0 stayed where the potentials put them, and those tagged 2 moved as one body. The undoped stacks' and crystalline oxides' values were calculated beforehand in our DFT code, with the same PAW files. A threshold shift is the vacuum step of a blank, which is the same stack with a layer of HfO₂, less this stack's. The learned potential is poor for open 4f shells, so it melted Y in place of Dy, and only the DFT relaxation tells the two apart. There Dy is trivalent, with its 4f electrons held in the core, so their levels are left out of the gap.", "check_against_measurements": "This method missed its check: for six elements, differences between mean shifts were 0.32 V off, where 0.25 was allowed and predicting no change gives 0.44. That supports a large change's direction, and not its size. The other quantities are unchecked. Measured with Dy alone, in other stacks: about −0.25 V from a 1 nm cap, of which an unknown share reached the interface (Van Elshocht et al., Journal of Vacuum Science and Technology B 27, 209, 2009). No measured shift was compared for Lu.", "limits": "There is no silicon channel, gate metal or fixed charge, and the layer was put at the interface by hand. The potentials have no explicit long-range electrostatics. PET-MAD's energies favour large dipoles more than r²SCAN's do, so it probably exaggerates differences between layers. The slab's free faces can set its gap. The melt's height is fixed by an assumed volume for each oxide, which the added thickness mostly repeats.", "note": "This is one small glass. Its step scatters from glass to glass by 0.6 to 1.2 V, depending on the layer, so only the mean of many is a prediction. A state's shares are as our DFT code divides it among the atoms, and another division would give other shares.", "caution": "Some of these results are doubtful; see the notes after them.", "zero_of_the_shifts": "The blank only adds HfO₂ to HfO₂, which should shift nothing, yet its vacuum step lies 0.26 ± 0.05 V from that of the stack with no layer, for an unknown cause. So the zero of these shifts is unsure by about that much, and those from the blank were mostly more negative than the measured ones.", "threshold_shift_of_all_cells_V": {"mean": -0.384, "standard_error": 0.072, "cells": 127, "mean_from_the_stack_with_no_layer": -0.117}, "r2SCAN": {"vacuum_step_hafnia_less_silica_eV": -1.453, "slab_gap_eV": 4.427, "highest_filled_state_shares": {"O": 0.89, "Si": 0.0, "Hf": 0.03, "Dy": 0.0, "Lu": 0.07}, "lowest_empty_state_shares": {"O": 0.4, "Si": 0.0, "Hf": 0.6, "Dy": 0.0, "Lu": 0.0}, "threshold_shift_V": -0.443, "largest_force_left_eV_per_angstrom": 0.095, "dopants": {"Dy": {"effective_coordination_number": 5.27, "oxygen_bond_angstrom": 2.297, "share_of_its_oxygens_on_Si": 0.64, "share_of_its_oxygens_on_Hf": 0.27}, "Lu": {"effective_coordination_number": 5.41, "oxygen_bond_angstrom": 2.217, "share_of_its_oxygens_on_Si": 0.42, "share_of_its_oxygens_on_Hf": 0.58}}, "Si_O_Si_bridges": 42, "oxygens_on_one_Si": 12, "O_O_bonds": 0}, "structure_from_the_learned_potentials": {"cell_angstrom": [10.5, 10.5, 29.0], "elements": "O O O O Si Si O Si Si Si Si O O Si O O O O Si O O O Si O O O Si Si O Si Si Si Si O O O O Si O O O Si O Si O O O O Si O O O O O O Si Si O Si O O O O O Si O O O O Si O O Hf O O O O O O O O O O O O O O Hf O Hf O Hf O O Hf O O O O O Hf Hf O Hf O O O O O Hf O Hf Hf Hf O Hf O Hf O Hf O O O O O O Hf Hf Hf O Hf O O O Hf Hf Hf O O O O Hf Hf O Dy O O Lu O Dy Lu Lu O O Lu O O Lu O O O O Lu O", "tags": "11100110101111110100100100100100010101110111101110000011010011101010010111211112112221122211221212112121222222211222121212121112221211212112111211111111111111111111", "positions_angstrom": [[1.832, 3.452, 10.771], [7.967, 2.619, 16.243], [1.955, 6.304, 13.3], [1.158, 9.436, 7.24], [10.282, 9.322, 8.046], [8.024, 6.482, 11.623], [3.881, 2.388, 12.21], [3.871, 9.848, 6.554], [10.436, 2.256, 13.243], [7.702, 5.45, 6.506], [3.703, 0.258, 9.484], [4.534, 6.957, 10.976], [1.231, 6.047, 10.775], [4.783, 0.475, 16.233], [4.652, 8.482, 12.942], [9.094, 5.26, 11.705], [6.388, 6.367, 6.306], [7.789, 9.275, 16.347], [8.786, 3.986, 8.899], [4.925, 8.612, 6.384], [10.292, 4.405, 9.287], [4.45, 1.598, 8.876], [5.206, 7.167, 7.067], [9.142, 10.178, 11.676], [5.641, 7.363, 8.632], [8.546, 9.056, 5.466], [4.031, 8.489, 11.482], [4.771, 2.083, 7.362], [7.656, 3.997, 5.771], [1.265, 4.697, 9.908], [1.164, 9.407, 5.628], [3.706, 4.853, 7.962], [9.131, 0.048, 5.869], [4.831, 4.949, 9.164], [3.899, 6.18, 7.027], [7.942, 3.497, 10.201], [9.299, 10.493, 7.499], [8.44, 3.744, 11.733], [7.06, 1.102, 12.707], [2.436, 8.302, 11.469], [9.624, 7.906, 7.586], [9.713, 8.808, 11.044], [5.85, 10.458, 15.076], [8.32, 0.201, 12.953], [4.461, 9.721, 10.504], [0.422, 7.996, 5.22], [2.507, 0.917, 10.393], [6.741, 5.903, 10.758], [5.479, 6.281, 9.826], [3.931, 3.467, 7.131], [6.352, 2.299, 7.23], [4.395, 0.877, 6.319], [0.125, 0.099, 5.163], [2.744, 9.601, 5.369], [9.514, 1.003, 13.916], [2.458, 2.136, 11.518], [9.46, 7.758, 5.95], [8.481, 7.777, 10.772], [7.792, 2.586, 6.577], [8.871, 6.288, 5.73], [7.439, 3.748, 13.018], [9.626, 2.664, 11.915], [0.088, 7.986, 12.139], [8.246, 1.367, 5.587], [6.808, 9.15, 15.009], [8.867, 2.793, 7.788], [1.392, 1.77, 12.747], [2.251, 5.004, 8.661], [7.91, 5.144, 8.111], [1.462, 7.098, 11.991], [3.472, 9.816, 8.142], [10.434, 9.253, 9.654], [1.773, 2.675, 18.074], [3.038, 7.876, 18.22], [1.49, 9.551, 23.835], [3.251, 4.285, 18.306], [0.418, 7.385, 17.856], [7.803, 6.211, 16.442], [5.761, 7.81, 17.982], [6.733, 6.053, 23.837], [3.216, 9.565, 20.201], [5.691, 9.586, 19.886], [1.805, 7.801, 22.018], [9.548, 9.556, 23.785], [9.544, 6.06, 23.792], [0.529, 6.107, 20.029], [0.319, 1.179, 17.621], [5.585, 0.804, 23.406], [4.335, 4.311, 21.825], [8.177, 6.057, 22.315], [8.425, 7.836, 18.324], [4.457, 7.865, 19.739], [4.335, 0.804, 21.82], [7.061, 4.306, 22.022], [7.174, 6.035, 18.405], [7.06, 0.805, 22.021], [3.179, 6.096, 20.145], [4.291, 6.063, 23.783], [8.451, 6.084, 20.147], [10.486, 9.369, 16.19], [5.589, 4.305, 23.409], [4.32, 0.784, 19.666], [7.059, 7.805, 22.024], [4.634, 4.205, 19.74], [1.808, 0.804, 22.017], [9.587, 0.805, 21.831], [9.547, 2.555, 23.786], [6.734, 9.555, 23.837], [1.806, 4.307, 22.012], [2.923, 9.553, 22.301], [4.292, 9.556, 23.774], [9.794, 0.864, 19.675], [9.465, 7.61, 16.443], [0.342, 0.803, 23.412], [9.586, 4.307, 21.832], [5.585, 7.804, 23.41], [8.264, 0.743, 18.204], [0.343, 4.304, 23.413], [10.131, 6.077, 15.35], [0.34, 7.802, 23.416], [0.388, 9.606, 19.484], [1.489, 6.05, 23.836], [8.413, 9.567, 20.17], [1.49, 2.557, 23.829], [5.711, 2.43, 19.539], [0.654, 4.471, 18.095], [7.301, 2.696, 18.22], [2.926, 6.055, 22.304], [8.175, 9.555, 22.314], [4.292, 2.556, 23.774], [9.886, 4.343, 19.741], [6.734, 2.555, 23.833], [8.434, 2.537, 20.084], [4.631, 2.0, 15.692], [8.177, 2.555, 22.312], [9.886, 7.806, 19.77], [2.924, 2.556, 22.299], [3.241, 2.562, 20.202], [2.928, 6.028, 16.295], [9.588, 7.802, 21.831], [8.426, 4.356, 18.323], [1.957, 6.031, 18.469], [7.106, 9.5, 18.501], [4.334, 7.803, 21.822], [8.391, 4.571, 15.051], [10.379, 3.48, 14.311], [2.936, 0.97, 18.183], [1.392, 5.043, 14.922], [5.106, 4.655, 14.412], [5.554, 2.435, 13.512], [4.212, 7.774, 16.392], [4.204, 4.064, 16.272], [5.677, 6.02, 19.822], [7.917, 9.384, 13.849], [1.634, 9.706, 17.696], [7.491, 6.681, 13.125], [0.474, 2.544, 19.797], [5.439, 6.514, 13.303], [2.163, 3.297, 16.166], [3.598, 9.825, 16.244], [5.921, 7.798, 15.071], [5.595, 0.438, 17.687], [9.276, 0.696, 16.189], [5.9, 4.331, 17.818]]}, "structure_after_r2SCAN": {"cell_angstrom": [10.5, 10.5, 29.0], "elements": "O O O O Si Si O Si Si Si Si O O Si O O O O Si O O O Si O O O Si Si O Si Si Si Si O O O O Si O O O Si O Si O O O O Si O O O O O O Si Si O Si O O O O O Si O O O O Si O O Hf O O O O O O O O O O O O O O Hf O Hf O Hf O O Hf O O O O O Hf Hf O Hf O O O O O Hf O Hf Hf Hf O Hf O Hf O Hf O O O O O O Hf Hf Hf O Hf O O O Hf Hf Hf O O O O Hf Hf O Dy O O Lu O Dy Lu Lu O O Lu O O Lu O O O O Lu O", "tags": "11100110101111110100100100100100010101110111101110000011010011101010010111211112112221122211221212112121222222211222121212121112221211212112111211111111111111111111", "positions_angstrom": [[1.846, 3.579, 10.798], [7.826, 3.068, 15.938], [1.874, 6.405, 13.094], [1.158, 9.436, 7.24], [10.282, 9.322, 8.046], [8.006, 6.642, 11.584], [3.889, 2.455, 12.124], [3.871, 9.848, 6.554], [10.424, 2.493, 13.119], [7.702, 5.45, 6.506], [3.653, 0.3, 9.47], [4.415, 7.081, 10.949], [1.077, 6.156, 10.616], [4.68, 0.904, 15.928], [4.26, 8.541, 12.973], [9.058, 5.423, 11.522], [6.388, 6.367, 6.306], [7.71, 9.819, 16.03], [8.786, 3.986, 8.899], [4.925, 8.612, 6.384], [10.294, 4.359, 9.254], [4.45, 1.598, 8.876], [5.206, 7.167, 7.067], [9.18, 10.389, 11.486], [5.641, 7.363, 8.632], [8.546, 9.056, 5.466], [3.813, 8.578, 11.449], [4.771, 2.083, 7.362], [7.656, 3.997, 5.771], [1.233, 4.746, 9.874], [1.164, 9.407, 5.628], [3.706, 4.853, 7.962], [9.131, 0.048, 5.869], [4.792, 4.988, 9.209], [3.899, 6.18, 7.027], [7.855, 3.574, 10.156], [9.299, 10.493, 7.499], [8.416, 3.901, 11.635], [7.076, 1.412, 12.359], [2.241, 8.407, 11.244], [9.624, 7.906, 7.586], [9.637, 8.934, 10.981], [5.74, 10.893, 14.728], [8.289, 0.48, 12.679], [4.381, 9.797, 10.541], [0.422, 7.996, 5.22], [2.448, 1.009, 10.342], [6.606, 6.07, 10.891], [5.386, 6.352, 9.852], [3.931, 3.467, 7.131], [6.352, 2.299, 7.23], [4.395, 0.877, 6.319], [0.125, 0.099, 5.163], [2.744, 9.601, 5.369], [9.425, 1.259, 13.699], [2.447, 2.224, 11.478], [9.46, 7.758, 5.95], [8.337, 7.973, 10.731], [7.792, 2.586, 6.577], [8.871, 6.288, 5.73], [7.444, 3.966, 12.915], [9.676, 2.905, 11.761], [-0.055, 8.06, 12.088], [8.246, 1.367, 5.587], [6.722, 9.58, 14.734], [8.867, 2.793, 7.788], [1.366, 1.904, 12.705], [2.251, 5.004, 8.661], [7.91, 5.144, 8.111], [1.317, 7.194, 11.827], [3.472, 9.816, 8.142], [10.46, 9.252, 9.632], [1.754, 3.149, 17.868], [2.957, 8.371, 17.84], [1.432, 10.073, 23.481], [3.191, 4.806, 18.011], [0.343, 7.873, 17.518], [7.725, 6.73, 16.134], [5.671, 8.315, 17.636], [6.675, 6.575, 23.483], [3.143, 10.067, 19.837], [5.637, 10.074, 19.587], [1.747, 8.323, 21.664], [9.49, 10.078, 23.431], [9.487, 6.582, 23.438], [0.469, 6.613, 19.691], [0.249, 1.683, 17.369], [5.528, 1.325, 23.052], [4.277, 4.832, 21.471], [8.119, 6.578, 21.961], [8.358, 8.353, 17.981], [4.38, 8.37, 19.37], [4.277, 1.325, 21.466], [7.003, 4.827, 21.668], [7.104, 6.558, 18.069], [7.002, 1.326, 21.667], [3.112, 6.631, 19.802], [4.233, 6.585, 23.429], [8.388, 6.602, 19.793], [10.398, 9.869, 15.893], [5.531, 4.827, 23.055], [4.268, 1.261, 19.32], [7.001, 8.327, 21.67], [4.589, 4.718, 19.406], [1.75, 1.325, 21.664], [9.529, 1.327, 21.477], [9.489, 3.076, 23.432], [6.676, 10.077, 23.483], [1.748, 4.829, 21.658], [2.865, 10.074, 21.947], [4.234, 10.078, 23.42], [9.724, 1.368, 19.341], [9.4, 8.089, 16.106], [0.285, 1.325, 23.058], [9.528, 4.829, 21.478], [5.527, 8.326, 23.056], [8.166, 1.248, 17.906], [0.285, 4.826, 23.059], [10.048, 6.497, 15.088], [0.282, 8.324, 23.062], [0.32, 10.11, 19.154], [1.431, 6.572, 23.482], [8.358, 10.074, 19.833], [1.432, 3.079, 23.475], [5.627, 2.912, 19.174], [0.607, 4.962, 17.74], [7.241, 3.214, 17.9], [2.868, 6.577, 21.95], [8.117, 10.077, 21.96], [4.234, 3.078, 23.42], [9.823, 4.864, 19.385], [6.676, 3.076, 23.479], [8.367, 3.068, 19.74], [4.588, 2.438, 15.446], [8.119, 3.076, 21.958], [9.824, 8.32, 19.423], [2.866, 3.078, 21.945], [3.156, 3.06, 19.83], [2.865, 6.443, 15.972], [9.53, 8.324, 21.477], [8.374, 4.873, 17.954], [1.893, 6.536, 18.135], [7.026, 9.99, 18.18], [4.277, 8.325, 21.468], [8.286, 5.06, 14.786], [10.312, 3.707, 14.191], [2.887, 1.438, 17.844], [1.266, 5.344, 14.8], [5.178, 4.972, 14.188], [5.597, 2.658, 13.358], [4.07, 8.24, 15.958], [4.164, 4.5, 15.997], [5.608, 6.531, 19.49], [7.776, 9.665, 13.515], [1.554, 10.2, 17.354], [7.594, 6.802, 13.135], [0.398, 3.07, 19.511], [5.465, 6.748, 13.125], [2.162, 3.673, 15.934], [3.473, 10.299, 15.881], [5.902, 8.207, 14.826], [5.489, 0.83, 17.364], [9.203, 1.209, 15.938], [5.838, 4.836, 17.509]]}, "notes_on_the_results": {"known_limit": "Where our DFT code holds a lanthanide's 4f shell in the core, it uses pslibrary's PAW files with an added f projector. That projector was set by agreement with VASP, so a repeat in VASP isn't wholly independent. "}, "run_times": ["melt and quench of 2 cells with the learned potential PET-MAD, 64 runs (164 atoms): 2,667 to 5,602 s each on 4 vCPUs (AMD EPYC, Intel Xeon).", "r²SCAN relaxation in our DFT code, 127 runs (164 atoms): 112 to 2,844 s each on 16 vCPUs (AMD EPYC, Intel Xeon).", "HSE06 single point in our DFT code, 4 runs (164 atoms): 563 to 2,771 s each on 16 vCPUs (AMD EPYC, Intel Xeon)."]}